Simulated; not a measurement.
{"reaction": "GaH2(hmds) → GaH2 + hmds", "what": "Loss of hmds from (bis(trimethylsilyl)amido)dihydridogallium as a radical, in the gas", "ligands": {"hmds": "bis(trimethylsilyl)amido"}, "about": "Each species is calculated as one uncharged molecule in vacuum, in its lowest form found, whatever its form in a real solid, liquid or vapour. Molecules are chosen to fill series, and some have never been made.", "series": ["Loss of hmds from MH2(hmds) as a radical, in the gas", "Loss of X from GaH2X as a radical, in the gas", "Loss of hmds from Ga(hmds)Z2 as a radical, in the gas"], "method": {"program": "The DFT code, in Gaussian basis sets, with all electrons and scalar relativity (X2C).", "structures": "Shapes, conformers and spins were searched with the learned potential OrbMol-v2. The lowest few of each spin were then relaxed in PBE0-D3(BJ), which also gave the harmonic vibrations. That used x2c-TZVPPall on C and H, and the energies' basis on other atoms.", "energies": "Single points on those structures, each with a search for lower electronic states, in x2c-TZVPPall (quadruple zeta from K on) with added diffuse functions, and with no counterpoise correction. Open shells are unrestricted, and so is a singlet where that lowers it. Each species has the spin that is lowest in ωB97M-V, which is the main method. ωB97M(2) is a double hybrid.", "CCSD(T)": "On restricted Hartree–Fock orbitals, in x2c-TZVPPall, plus MP2's change on going to x2c-QZVPPall with added diffuse functions. Hf to Hg instead have cc-pwCVTZ-PP and cc-pwCVQZ-PP, with core potentials. The valence is correlated, with any shells just under it, and the rest is frozen. It isn't extrapolated to a complete basis.", "thermal_terms": "An ideal gas at 1 bar, of rigid rotors with PBE0-D3(BJ)'s unscaled harmonic vibrations. The entropy of modes under about 100 cm⁻¹ is damped by Grimme's formula. Only one conformer counts, so entropies and free energies of floppy molecules are rough. All the methods share these terms, and the spin–orbit shift.", "charges_and_bond_orders": "Intrinsic charges and spin populations come from the DFT code's own form of intrinsic atomic orbitals, and bond orders are Wiberg–Mayer indices in similar orbitals.", "spin_orbit_coupling": "Only degenerate radicals' first-order lowering is counted, from their PBE0 orbitals, or for a free atom from the DFT code's built-in PBE atom."}, "check_against_measurements": "This reaction counts as unchecked, as the check had too few cases like it. On 36 measured main-group bond enthalpies (nearly all to H, halogens or alkyls, and none of them to Ga or In), ωB97M-V is off by a mean of 10 kJ/mol (3.1%), and passes the marks that were set beforehand.", "check_of_the_search": "Of 139 random reactions that were searched again, with 2.5 times the effort and other random starts, 0 of 263 species and 2 of 32 saddles came out over 4 kJ/mol lower. The largest fall in a barrier was 41 kJ/mol (13%). The reaction enthalpies moved by a mean of 0.1 kJ/mol (0.04%). That leaves out 1 whose repeat hadn't ended.", "products_less_reactants": {"enthalpy_at_298_K_kJ_per_mol": {"ωB97M-V": 401.5, "PBE0-D3(BJ)": 388.5, "r²SCAN-D4": 377.8, "ωB97M(2)": 413.4, "CCSD(T)": 416.5}, "agreement": "The 5 values agree on its sign. They span 39 kJ/mol, or 10% of ωB97M-V's.", "its_parts_kJ_per_mol": {"ωB97M-V electronic energy": 415.4, "spin–orbit shift": 0.0, "PBE0-D3(BJ) zero-point energy": -19.0, "heating to 298 K": 5.1}, "PBE0-D3(BJ)_entropy_at_298_K_J_per_mol_K": 183, "ωB97M-V_Gibbs_energy_at_1_bar_kJ_per_mol": {"298 K": 347, "500 K": 310, "700 K": 275}, "D3(BJ)_dispersion's_part_of_PBE0's_value_kJ_per_mol": 18.2}, "the_broken_bond_in_PBE0-D3(BJ)": {"ligand": "hmds", "distances_Å": {"Ga–N": 1.839}, "bond_order": 1.0, "relaxed_force_constant_N_per_m": 320, "ligand's_intrinsic_charge_e": -0.3, "ligand's_Bader_charge_e": -0.55, "electronic_energy_to_part_the_unrelaxed_fragments_kJ_per_mol": 414, "their_relaxation_afterwards_kJ_per_mol": {"the rest": -1, "the ligand": -11}}, "ceilings_on_the_rate": {"method": "A rough ceiling, as no path was searched: the equilibrium constant, times the rate at which the two products would rejoin if every collision of hard spheres 5 Å across did so, and at most kT/h. A barrier to rejoining, a change of spin or the need to line up makes the real rate lower, perhaps by powers of ten. It's the forward rate alone, in the high-pressure limit, so a small molecule at a reactor's pressure can be far slower, and a surface far faster. The rates aren't checked against measurements, and an error of 10 kJ/mol changes one 8-fold at 300 °C. The methods share their entropies, whose error can be tenfold too, and isn't in the spread.", "200 °C": {"log10_of_the_rate_per_s": {"ωB97M-V": -25.1, "PBE0-D3(BJ)": -23.6, "r²SCAN-D4": -22.4, "ωB97M(2)": -26.4, "CCSD(T)": -26.7}, "spread_across_methods_in_powers_of_ten": 4.3, "in_ωB97M-V": {"set_by": "the products' parting", "ΔH_kJ_per_mol": 401, "log10_of_the_prefactor_of_exp(−ΔH/RT)_per_s": 19.2}}, "300 °C": {"log10_of_the_rate_per_s": {"ωB97M-V": -17.4, "PBE0-D3(BJ)": -16.2, "r²SCAN-D4": -15.2, "ωB97M(2)": -18.5, "CCSD(T)": -18.8}, "spread_across_methods_in_powers_of_ten": 3.5, "in_ωB97M-V": {"set_by": "the products' parting", "ΔH_kJ_per_mol": 400, "log10_of_the_prefactor_of_exp(−ΔH/RT)_per_s": 19.0}}, "400 °C": {"log10_of_the_rate_per_s": {"ωB97M-V": -12.0, "PBE0-D3(BJ)": -11.0, "r²SCAN-D4": -10.2, "ωB97M(2)": -13.0, "CCSD(T)": -13.2}, "spread_across_methods_in_powers_of_ten": 3.0, "in_ωB97M-V": {"set_by": "the products' parting", "ΔH_kJ_per_mol": 399, "log10_of_the_prefactor_of_exp(−ΔH/RT)_per_s": 18.9}}}, "species": [{"species": "GaH2(hmds)", "name": "(bis(trimethylsilyl)amido)dihydridogallium", "formula": "C6H20GaNSi2", "spin": "singlet", "starts_relaxed": {"by the learned potential": 32, "by DFT, until clearly higher": 2}, "in_PBE0-D3(BJ)": {"bonds_to_the_centre": [{"ligand": "H", "count": 2, "distances_Å": {"Ga–H": 1.546}, "bond_order": 0.94, "relaxed_force_constant_N_per_m": 233, "ligand's_intrinsic_charge_e": -0.14}, {"ligand": "hmds", "count": 1, "distances_Å": {"Ga–N": 1.839}, "bond_order": 1.0, "relaxed_force_constant_N_per_m": 320, "ligand's_intrinsic_charge_e": -0.3}], "angles_degrees": {"H–Ga–H": [123], "H–Ga–N": [117, 119]}, "centre's_charge_e": {"intrinsic": 0.6, "Bader": 1.32}, "dipole_moment_D": 0.25, "highest_filled_level_eV": -7.06, "orbital_gap_eV": 5.97, "zero_point_energy_kJ_per_mol": 637.8, "entropy_at_298_K_J_per_mol_K": 571, "strongest_harmonic_infrared_bands_[cm⁻¹,km/mol]": [[774, 197], [859, 162], [917, 356], [957, 580], [2000, 194]], "atoms_Å": "Ga 0.000 0.000 0.000; H 1.187 0.005 -0.990; H -1.410 0.532 -0.357; C 2.601 -2.081 0.492; Si 1.658 -1.643 2.051; C 1.146 -3.268 2.839; C 2.843 -0.738 3.184; N 0.249 -0.674 1.692; Si -1.034 -0.434 2.858; C -2.304 -1.804 2.719; C -0.373 -0.380 4.612; C -1.890 1.210 2.576; H 3.049 -1.210 0.011; H 3.410 -2.765 0.764; H 1.976 -2.588 -0.247; H 0.517 -3.843 2.155; H 2.033 -3.868 3.060; H 0.595 -3.140 3.771; H 3.749 -1.331 3.337; H 2.408 -0.534 4.163; H 3.140 0.216 2.743; H -3.124 -1.657 3.427; H -1.858 -2.781 2.917; H -2.731 -1.830 1.713; H -1.215 -0.248 5.297; H 0.301 0.468 4.750; H 0.156 -1.285 4.913; H -1.171 2.034 2.570; H -2.593 1.394 3.393; H -2.450 1.241 1.642"}}, {"species": "GaH2", "name": "gallium dihydride", "formula": "H2Ga", "spin": "doublet", "⟨S²⟩_in_ωB97M-V": 0.752, "starts_relaxed": {"by the learned potential": 8, "by DFT, until clearly higher": 3}, "in_PBE0-D3(BJ)": {"bonds_to_the_centre": [{"ligand": "H", "count": 2, "distances_Å": {"Ga–H": 1.58}, "bond_order": 0.95, "relaxed_force_constant_N_per_m": 196, "ligand's_intrinsic_charge_e": -0.14}], "angles_degrees": {"H–Ga–H": [121]}, "centre's_charge_e": {"intrinsic": 0.29, "Bader": 0.75}, "centre's_intrinsic_spin_population": 0.84, "dipole_moment_D": 0.19, "highest_filled_level_eV": -5.59, "orbital_gap_eV": 3.2, "zero_point_energy_kJ_per_mol": 26.4, "entropy_at_298_K_J_per_mol_K": 225, "strongest_harmonic_infrared_bands_[cm⁻¹,km/mol]": [[737, 116], [1803, 93], [1872, 370]], "atoms_Å": "Ga 0.000 0.000 0.000; H -1.482 -0.367 0.408; H 0.833 -0.936 -0.963"}}, {"species": "hmds", "name": "bis(trimethylsilyl)aminyl radical", "formula": "C6H18NSi2", "smiles": "C[Si](C)(C)[N][Si](C)(C)C", "spin": "doublet", "⟨S²⟩_in_ωB97M-V": 0.754}], "run_times": ["search over shapes, conformers and spins, with the learned potential OrbMol-v2, 3 runs (3 to 30 atoms): 20 to 292 s each on 4 vCPUs (AMD EPYC, Intel Xeon).", "PBE0-D3(BJ) relaxations and vibrations, in the DFT code (30 atoms): 268 s on 16 vCPUs (AMD EPYC).", "single points in four functionals, with PBE0's charges and bond orders, in the DFT code (30 atoms): 181 s on 16 vCPUs (AMD EPYC).", "PBE0-D3(BJ) relaxations and vibrations, in the DFT code (3 atoms): 53 s on 4 vCPUs (AMD EPYC).", "single points in four functionals, with PBE0's charges and bond orders, in the DFT code (3 atoms): 19 s on 4 vCPUs (AMD EPYC).", "PBE0-D3(BJ) relaxations and vibrations, in the DFT code (27 atoms): 251 s on 8 vCPUs (AMD EPYC).", "single points in four functionals, with PBE0's charges and bond orders, in the DFT code (27 atoms): 218 s on 8 vCPUs (AMD EPYC).", "CCSD(T) in a triple-zeta basis, and MP2 in a quadruple-zeta one, in the DFT code, 2 runs (27 to 30 atoms): 43 to 80 s each on one H200.", "CCSD(T) in a triple-zeta basis, and MP2 in a quadruple-zeta one, in the DFT code (3 atoms): 11 s on 4 vCPUs (AMD EPYC).", "PBE0-D3(BJ) single points of the two unrelaxed fragments, in the DFT code (27 atoms): 22 s on 8 vCPUs (AMD EPYC)."]}